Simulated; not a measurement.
{"formula": "MgSc2SnO6", "space_group": "R3", "property": "Seebeck coefficient against doping and temperature", "of": {"carriers": "electrons"}, "method": {"name": "Boltzmann equation at a constant relaxation time, on r²SCAN's bands with spin–orbit coupling", "program": "The DFT code and BoltzTraP2 26.3.1", "known_error": "In our only tests with gaps over 1 eV in r²SCAN, on three oxides and TiCoSb, whose gaps reach 2.2 eV, it fell short of all 14 measured coefficients, typically by a third."}, "notes": ["BoltzTraP2 interpolated the bands from 118 k-points that symmetry leaves distinct, and misses further points near the edges by about 2 meV.", "Each mass is that of one parabolic band with as many electrons and the same conductivity or Seebeck coefficient.", "The values without an axis are for grains of all orientations side by side.", "While one sign of carrier conducts, the coefficient depends on how the relaxation time changes with energy, and not on its length. The second set of values has scattering in proportion to the density of states, which in doped crystals missed measurements by more, nearly always falling short, and sometimes had the wrong sign.", "The highest power factor is sought among the dopings of 10¹⁷ to 10²¹ per cm³ that give the coefficient the carriers' own sign, and leave the Fermi level within 0.5 eV of the gap.", "Doping only moves the Fermi level in the static crystal's bands, which is crude at 10²¹ per cm³. Phonon drag and polarons are left out, and whether the crystal can be so doped or so heated isn't calculated.", "The remaining notes are on the crystal's structure and ground state.", "The gap in r²SCAN is typically 20 to 30% too narrow, by our tests."], "values": {"net_doping_per_cm3": [1e+18, 1e+19, 1e+20, 1e+21], "seebeck_coefficient_microvolt_per_K": {"300 K": [-424, -232, -80, -19], "600 K": [-516, -319, -142, -38], "900 K": [-571, -374, -187, -58]}, "seebeck_coefficient_with_scattering_by_density_of_states_microvolt_per_K": {"300 K": [-371, -184, -47, 5], "600 K": [-460, -265, -93, 7], "900 K": [-511, -314, -130, 4]}, "seebeck_coefficient_by_axis_microvolt_per_K": {"a": {"300 K": [-423, -231, -79, -17], "600 K": [-515, -319, -141, -33], "900 K": [-569, -372, -185, -49]}, "c": {"300 K": [-424, -232, -80, -22], "600 K": [-517, -321, -144, -46], "900 K": [-574, -377, -192, -71]}}, "conductivity_over_relaxation_time_1e18_per_ohm_m_s": {"300 K": [0.046, 0.46, 4.2, 27], "600 K": [0.043, 0.43, 4.0, 26], "900 K": [0.039, 0.39, 3.7, 24]}, "conductivity_over_relaxation_time_by_axis_1e18_per_ohm_m_s": {"a": {"300 K": [0.045, 0.44, 4.1, 24], "600 K": [0.041, 0.41, 3.8, 23], "900 K": [0.038, 0.38, 3.5, 22]}, "c": {"300 K": [0.05, 0.49, 4.6, 31], "600 K": [0.046, 0.46, 4.3, 30], "900 K": [0.043, 0.43, 4.1, 29]}}, "fermi_level_above_the_conduction_band_bottom_eV": {"300 K": [-0.06, 0.0, 0.12, 0.47], "600 K": [-0.18, -0.06, 0.1, 0.46], "900 K": [-0.33, -0.14, 0.07, 0.44]}, "conductivity_mass_in_electron_masses": {"300 K": [0.61, 0.61, 0.66, 1.1], "600 K": [0.65, 0.66, 0.7, 1.1], "900 K": [0.71, 0.72, 0.76, 1.2]}, "seebeck_mass_in_electron_masses": {"300 K": [0.58, 0.58, 0.6, 0.63], "600 K": [0.59, 0.59, 0.61, 0.63], "900 K": [0.61, 0.61, 0.62, 0.65]}, "highest_power_factor_over_relaxation_time_1e10_W_per_m_K2_s": {"300 K": 3.0, "600 K": 8.1, "900 K": 14}, "doping_at_that_power_factor_per_cm3": {"300 K": 4e+19, "600 K": 1e+20, "900 K": 2e+20}, "seebeck_coefficient_at_that_power_factor_microvolt_per_K": {"300 K": -136, "600 K": -142, "900 K": -147}, "gap_of_these_bands_eV": 4.54}, "structure": {"cell": {"a": 5.295, "c": 14.203}, "sites": [["Mg", "3a", 0, 0, 0], ["Sc", "3a", 0, 0, 0.2128], ["Sc", "3a", 0, 0, 0.7119], ["Sn", "3a", 0, 0, 0.5037], ["O", "9b", 0.0024, 0.704, 0.6043], ["O", "9b", 0.009, 0.3074, 0.1055]], "relaxed_in": "r²SCAN", "starting_structure": "a calculated one from the Alexandria database"}, "ground_state": {"method": "r²SCAN", "program": "dft", "energy_above_hull_meV_per_atom": 41, "magnetic_order": "none"}, "notes_on_the_results": {"notes": ["The bands have a gap of 4.54 eV, against a gap of 4.55 eV without spin–orbit coupling.", "Within 0.3 eV of their bottom, the conduction bands have minima at Γ (one valley)."]}, "run_times": {"this_property": ["r²SCAN+SOC single point with band energies, 2 runs (10 atoms, 98 k-points): 11 s (bands at 83 k-points) and 32 s (bands at 60 k-points) on 16 vCPUs.", "r²SCAN+SOC single point with band energies (10 atoms, 98 k-points, bands at 3 k-points): 17 s on 4 vCPUs (Intel Xeon).", "BoltzTraP2, band interpolation and Boltzmann transport (10 atoms, 22 bands, 118 irreducible k-points): 14 s on 4 vCPUs (AMD EPYC).", "BoltzTraP2, band interpolation and search for valleys (10 atoms, 22 bands, 118 irreducible k-points): 4 s on 4 vCPUs (AMD EPYC).", "Together these used 14 vCPU-minutes."]}}